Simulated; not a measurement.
{"material": "amorphous La₀.₈Sc₀.₂O₁.₅ on GaN", "family": "amorphous insulators on GaN and silicon carbide", "design": {"channel": "GaN", "host": "La", "guest": "Sc", "share": 0.2, "nitrogen": 0}, "what": "one periodic stack of amorphous La₀.₈Sc₀.₂O₁.₅ and GaN(0001), with two interfaces", "formula": "Ga120La32Sc8H18N120O69", "method": "Quenched from the melt with the learned potential PET-MAD, and partly relaxed in r²SCAN with the channel's inner planes held. The barriers use this stack's line-up, HSE06 edges for the channel, and dielectric-dependent PBE0 edges for the vibrating glass. The channel is two mirrored halves, whose backs are capped with hydrogen and face each other across a gap.", "check_against_measurements": {"summary": "Barriers for holes were compared with 18 photoemission values from three groups, mostly of simple oxides on GaN. A change of insulator within one group's values was 0.63 eV off, against 1.03 eV for predicting no change, but among the metal oxides alone it was hardly better than predicting no change. Barriers for electrons failed the same check (1.6 eV off, no better than no change), and oxynitrides, the interface's own dipole and the other properties are unchecked.", "properties": {"barrier for holes": {"bar": "missed, with an error in a change of 0.63 eV, where 0.5 was allowed and predicting no change gives 1.03", "least_change_taken_as_resolved": "0.65 eV"}}, "failed": {"barrier for electrons": "an error in a change of 1.63 eV, against a bar of 0.50 and 1.60 for predicting no change"}}, "known_limit": "Against 12 measured cases on GaN and SiC, ten of this method's conduction edges were within about 0.8 eV, as often high as low. MgO's was about 3 eV too low, and that of an oxide of Al and Ti 1.5 eV too high. So a change in the barrier for electrons between insulators was no better than predicting none.", "caveats": ["By our own rule, a cell is partly crystallised if its cations' strongest Bragg peak is over half a perfect crystal's. Glassy ones have 0.15 to 0.4 of it, and some lie between.", "The hybrid's gaps of these glasses can miss those of real films by about 2 eV either way. Silica's is 9.9 eV against a measured 8.9 (Afanas'ev and Stesmans, 2000), and MgO's barriers on GaN are 2.3 eV for holes and 0.1 for electrons, against a measured 1.2 and 2.8 (Supardan and colleagues, 2019)."], "against_photoemission": "This very pair wasn't compared. In the check's La₂O₃ on GaN, the barrier for holes is 0.97 eV below one group's measured value. This design may miss by another amount.", "quench_ps": 13.8, "partly_crystallised": false, "strongest_bragg_peak_of_the_cations": 0.393, "barriers_ev": {"electrons": 2.936, "holes": -0.765}, "r2scan_gap_at_one_k_point_ev": 1.076, "largest_force_left_ev_angstrom": 0.401, "structure_from_learned_potential": {"lattice_angstrom": [[9.567, 5.524, 0.0], [-9.567, 5.524, 0.0], [0.0, 0.0, 48.753]], "sites_fractional": [["Ga", 0.0108, 0.5014, 0.5749], ["Ga", 0.1692, 0.831, 0.5773], ["Ga", 0.0192, 0.0077, 0.5754], ["Ga", 0.1675, 0.3359, 0.5652], ["Ga", 0.3386, 0.6706, 0.5668], ["Ga", 0.3137, 0.1517, 0.5763], ["Ga", 0.4982, 0.5017, 0.5786], ["Ga", 0.6819, 0.8364, 0.5779], ["Ga", 0.5036, 0.9949, 0.5789], ["Ga", 0.6659, 0.3303, 0.5691], ["Ga", 0.8348, 0.6642, 0.5772], ["Ga", 0.8418, 0.1675, 0.5758], ["N", 0.1709, 0.6691, 0.5605], ["N", 0.3379, 0.9982, 0.564], ["N", 0.1709, 0.1742, 0.5581], ["N", 0.3366, 0.5019, 0.5608], ["N", 0.5111, 0.8341, 0.5626], ["N", 0.4928, 0.3269, 0.5658], ["N", 0.6677, 0.6626, 0.5634], ["N", 0.846, 0.0028, 0.5628], ["N", 0.6687, 0.163, 0.5634], ["N", 0.8376, 0.4974, 0.5628], ["N", 0.0018, 0.8307, 0.5634], ["N", 0.0007, 0.3349, 0.5602], ["Ga", 0.1654, 0.6676, 0.5208], ["Ga", 0.3342, 0.9991, 0.5232], ["Ga", 0.1664, 0.1648, 0.5193], ["Ga", 0.3359, 0.5008, 0.5199], ["Ga", 0.5047, 0.8366, 0.5218], ["Ga", 0.4969, 0.3325, 0.5226], ["Ga", 0.6674, 0.667, 0.5232], ["Ga", 0.8353, 0.9999, 0.5227], ["Ga", 0.6666, 0.1641, 0.5221], ["Ga", 0.8352, 0.5019, 0.5218], ["Ga", 1.0, 0.8327, 0.5229], ["Ga", 0.9974, 0.3332, 0.5204], ["N", 0.0, 0.5, 0.5091], ["N", 0.1667, 0.8333, 0.5091], ["N", 0.0, 0.0, 0.5091], ["N", 0.1667, 0.3333, 0.5091], ["N", 0.3333, 0.6667, 0.5091], ["N", 0.3333, 0.1667, 0.5091], ["N", 0.5, 0.5, 0.5091], ["N", 0.6667, 0.8333, 0.5091], ["N", 0.5, 0.0, 0.5091], ["N", 0.6667, 0.3333, 0.5091], ["N", 0.8333, 0.6667, 0.5091], ["N", 0.8333, 0.1667, 0.5091], ["Ga", 0.0, 0.5, 0.469], ["Ga", 0.1667, 0.8333, 0.469], ["Ga", 0.0, 0.0, 0.469], ["Ga", 0.1667, 0.3333, 0.469], ["Ga", 0.3333, 0.6667, 0.469], ["Ga", 0.3333, 0.1667, 0.469], ["Ga", 0.5, 0.5, 0.469], ["Ga", 0.6667, 0.8333, 0.469], ["Ga", 0.5, 0.0, 0.469], ["Ga", 0.6667, 0.3333, 0.469], ["Ga", 0.8333, 0.6667, 0.469], ["Ga", 0.8333, 0.1667, 0.469], ["N", 0.1667, 0.6667, 0.4558], ["N", 0.3333, 1.0, 0.4558], ["N", 0.1667, 0.1667, 0.4558], ["N", 0.3333, 0.5, 0.4558], ["N", 0.5, 0.8333, 0.4558], ["N", 0.5, 0.3333, 0.4558], ["N", 0.6667, 0.6667, 0.4558], ["N", 0.8333, 1.0, 0.4558], ["N", 0.6667, 0.1667, 0.4558], ["N", 0.8333, 0.5, 0.4558], ["N", 0.0, 0.8333, 0.4558], ["N", 1.0, 0.3333, 0.4558], ["Ga", 0.1667, 0.6667, 0.4157], ["Ga", 0.3333, 1.0, 0.4157], ["Ga", 0.1667, 0.1667, 0.4157], ["Ga", 0.3333, 0.5, 0.4157], ["Ga", 0.5, 0.8333, 0.4157], ["Ga", 0.5, 0.3333, 0.4157], ["Ga", 0.6667, 0.6667, 0.4157], ["Ga", 0.8333, 1.0, 0.4157], ["Ga", 0.6667, 0.1667, 0.4157], ["Ga", 0.8333, 0.5, 0.4157], ["Ga", 0.0, 0.8333, 0.4157], ["Ga", 1.0, 0.3333, 0.4157], ["N", 0.0, 0.5, 0.4026], ["N", 0.1667, 0.8333, 0.4026], ["N", 0.0, 0.0, 0.4026], ["N", 0.1667, 0.3333, 0.4026], ["N", 0.3333, 0.6667, 0.4026], ["N", 0.3333, 0.1667, 0.4026], ["N", 0.5, 0.5, 0.4026], ["N", 0.6667, 0.8333, 0.4026], ["N", 0.5, 0.0, 0.4026], ["N", 0.6667, 0.3333, 0.4026], ["N", 0.8333, 0.6667, 0.4026], ["N", 0.8333, 0.1667, 0.4026], ["Ga", 0.0, 0.5, 0.3624], ["Ga", 0.1667, 0.8333, 0.3624], ["Ga", 0.0, 0.0, 0.3624], ["Ga", 0.1667, 0.3333, 0.3624], ["Ga", 0.3333, 0.6667, 0.3624], ["Ga", 0.3333, 0.1667, 0.3624], ["Ga", 0.5, 0.5, 0.3624], ["Ga", 0.6667, 0.8333, 0.3624], ["Ga", 0.5, 0.0, 0.3624], ["Ga", 0.6667, 0.3333, 0.3624], ["Ga", 0.8333, 0.6667, 0.3624], ["Ga", 0.8333, 0.1667, 0.3624], ["N", 0.1667, 0.6667, 0.3493], ["N", 0.3333, 1.0, 0.3493], ["N", 0.1667, 0.1667, 0.3493], ["N", 0.3333, 0.5, 0.3493], ["N", 0.5, 0.8333, 0.3493], ["N", 0.5, 0.3333, 0.3493], ["N", 0.6667, 0.6667, 0.3493], ["N", 0.8333, 1.0, 0.3493], ["N", 0.6667, 0.1667, 0.3493], ["N", 0.8333, 0.5, 0.3493], ["N", 0.0, 0.8333, 0.3493], ["N", 1.0, 0.3333, 0.3493], ["H", 0.3333, 1.0, 0.3284], ["H", 0.1667, 0.1667, 0.3284], ["H", 0.3333, 0.5, 0.3284], ["H", 0.5, 0.8333, 0.3284], ["H", 0.6667, 0.6667, 0.3284], ["H", 0.6667, 0.1667, 0.3284], ["H", 0.8333, 0.5, 0.3284], ["H", 0.0, 0.8333, 0.3284], ["H", 1.0, 0.3333, 0.3284], ["Ga", 0.0012, 0.4987, 0.9977], ["Ga", 0.1744, 0.8293, 0.9969], ["Ga", 0.0048, 0.9918, 0.9995], ["Ga", 0.1718, 0.3363, 0.0001], ["Ga", 0.3484, 0.6705, 0.9992], ["Ga", 0.3328, 0.1683, 0.9969], ["Ga", 0.4993, 0.4987, 0.0084], ["Ga", 0.6701, 0.8342, 0.0079], ["Ga", 0.5059, 0.0051, 0.0088], ["Ga", 0.6713, 0.33, 0.9981], ["Ga", 0.8272, 0.6575, 0.9978], ["Ga", 0.8466, 0.1656, 0.9982], ["N", 0.1752, 0.6647, 0.0114], ["N", 0.3359, 0.0025, 0.0122], ["N", 0.1684, 0.1651, 0.0126], ["N", 0.336, 0.5021, 0.0152], ["N", 0.5054, 0.8379, 0.0152], ["N", 0.5028, 0.3318, 0.0123], ["N", 0.6674, 0.6663, 0.0145], ["N", 0.8396, 0.9974, 0.0135], ["N", 0.6776, 0.1675, 0.0131], ["N", 0.8332, 0.4962, 0.0124], ["N", 0.002, 0.8218, 0.012], ["N", 0.0045, 0.335, 0.0129], ["Ga", 0.1666, 0.666, 0.052], ["Ga", 0.33, 0.9997, 0.0535], ["Ga", 0.167, 0.1668, 0.0527], ["Ga", 0.3311, 0.4998, 0.0548], ["Ga", 0.4986, 0.8317, 0.0557], ["Ga", 0.5002, 0.3302, 0.0536], ["Ga", 0.669, 0.6665, 0.0553], ["Ga", 0.837, 0.0028, 0.054], ["Ga", 0.6713, 0.1698, 0.0539], ["Ga", 0.8343, 0.4999, 0.0524], ["Ga", 0.0003, 0.8312, 0.0523], ["Ga", 0.0011, 0.3348, 0.0527], ["N", 0.0, 0.5, 0.0664], ["N", 0.1667, 0.8333, 0.0664], ["N", 0.0, 0.0, 0.0664], ["N", 0.1667, 0.3333, 0.0664], ["N", 0.3333, 0.6667, 0.0664], ["N", 0.3333, 0.1667, 0.0664], ["N", 0.5, 0.5, 0.0664], ["N", 0.6667, 0.8333, 0.0664], ["N", 0.5, 0.0, 0.0664], ["N", 0.6667, 0.3333, 0.0664], ["N", 0.8333, 0.6667, 0.0664], ["N", 0.8333, 0.1667, 0.0664], ["Ga", 0.0, 0.5, 0.1065], ["Ga", 0.1667, 0.8333, 0.1065], ["Ga", 0.0, 0.0, 0.1065], ["Ga", 0.1667, 0.3333, 0.1065], ["Ga", 0.3333, 0.6667, 0.1065], ["Ga", 0.3333, 0.1667, 0.1065], ["Ga", 0.5, 0.5, 0.1065], ["Ga", 0.6667, 0.8333, 0.1065], ["Ga", 0.5, 0.0, 0.1065], ["Ga", 0.6667, 0.3333, 0.1065], ["Ga", 0.8333, 0.6667, 0.1065], ["Ga", 0.8333, 0.1667, 0.1065], ["N", 0.1667, 0.6667, 0.1197], ["N", 0.3333, 1.0, 0.1197], ["N", 0.1667, 0.1667, 0.1197], ["N", 0.3333, 0.5, 0.1197], ["N", 0.5, 0.8333, 0.1197], ["N", 0.5, 0.3333, 0.1197], ["N", 0.6667, 0.6667, 0.1197], ["N", 0.8333, 1.0, 0.1197], ["N", 0.6667, 0.1667, 0.1197], ["N", 0.8333, 0.5, 0.1197], ["N", 0.0, 0.8333, 0.1197], ["N", 1.0, 0.3333, 0.1197], ["Ga", 0.1667, 0.6667, 0.1598], ["Ga", 0.3333, 1.0, 0.1598], ["Ga", 0.1667, 0.1667, 0.1598], ["Ga", 0.3333, 0.5, 0.1598], ["Ga", 0.5, 0.8333, 0.1598], ["Ga", 0.5, 0.3333, 0.1598], ["Ga", 0.6667, 0.6667, 0.1598], ["Ga", 0.8333, 1.0, 0.1598], ["Ga", 0.6667, 0.1667, 0.1598], ["Ga", 0.8333, 0.5, 0.1598], ["Ga", 0.0, 0.8333, 0.1598], ["Ga", 1.0, 0.3333, 0.1598], ["N", 0.0, 0.5, 0.1729], ["N", 0.1667, 0.8333, 0.1729], ["N", 0.0, 0.0, 0.1729], ["N", 0.1667, 0.3333, 0.1729], ["N", 0.3333, 0.6667, 0.1729], ["N", 0.3333, 0.1667, 0.1729], ["N", 0.5, 0.5, 0.1729], ["N", 0.6667, 0.8333, 0.1729], ["N", 0.5, 0.0, 0.1729], ["N", 0.6667, 0.3333, 0.1729], ["N", 0.8333, 0.6667, 0.1729], ["N", 0.8333, 0.1667, 0.1729], ["Ga", 0.0, 0.5, 0.2131], ["Ga", 0.1667, 0.8333, 0.2131], ["Ga", 0.0, 0.0, 0.2131], ["Ga", 0.1667, 0.3333, 0.2131], ["Ga", 0.3333, 0.6667, 0.2131], ["Ga", 0.3333, 0.1667, 0.2131], ["Ga", 0.5, 0.5, 0.2131], ["Ga", 0.6667, 0.8333, 0.2131], ["Ga", 0.5, 0.0, 0.2131], ["Ga", 0.6667, 0.3333, 0.2131], ["Ga", 0.8333, 0.6667, 0.2131], ["Ga", 0.8333, 0.1667, 0.2131], ["N", 0.1667, 0.6667, 0.2262], ["N", 0.3333, 1.0, 0.2262], ["N", 0.1667, 0.1667, 0.2262], ["N", 0.3333, 0.5, 0.2262], ["N", 0.5, 0.8333, 0.2262], ["N", 0.5, 0.3333, 0.2262], ["N", 0.6667, 0.6667, 0.2262], ["N", 0.8333, 1.0, 0.2262], ["N", 0.6667, 0.1667, 0.2262], ["N", 0.8333, 0.5, 0.2262], ["N", 0.0, 0.8333, 0.2262], ["N", 1.0, 0.3333, 0.2262], ["H", 0.3333, 1.0, 0.2471], ["H", 0.1667, 0.1667, 0.2471], ["H", 0.3333, 0.5, 0.2471], ["H", 0.5, 0.8333, 0.2471], ["H", 0.6667, 0.6667, 0.2471], ["H", 0.6667, 0.1667, 0.2471], ["H", 0.8333, 0.5, 0.2471], ["H", 0.0, 0.8333, 0.2471], ["H", 1.0, 0.3333, 0.2471], ["O", 0.5599, 0.3154, 0.8459], ["O", 0.8146, 0.3014, 0.8784], ["La", 0.6477, 0.6472, 0.6429], ["O", 0.0787, 0.7931, 0.7763], ["La", 0.9368, 0.8981, 0.7597], ["O", 0.9535, 0.1355, 0.6642], ["O", 0.3867, 0.9667, 0.8889], ["O", 0.7068, 0.1599, 0.7698], ["O", 0.5767, 0.6907, 0.7257], ["O", 0.1652, 0.9298, 0.8529], ["O", 0.6391, 0.0537, 0.8268], ["La", 0.2207, 0.5405, 0.8074], ["O", 0.2164, 0.7192, 0.7203], ["O", 0.2013, 0.5382, 0.8544], ["La", 0.1142, 0.1697, 0.9357], ["Sc", 0.1735, 0.9113, 0.8123], ["O", 0.1648, 0.0637, 0.6033], ["Sc", 0.2307, 0.754, 0.7604], ["O", 0.8789, 0.1907, 0.6119], ["La", 0.3218, 0.9846, 0.7082], ["O", 0.5578, 0.3684, 0.7866], ["O", 0.3266, 0.9287, 0.6628], ["La", 0.6412, 0.4755, 0.7183], ["O", 0.2915, 0.115, 0.8051], ["O", 0.8753, 0.8797, 0.9108], ["O", 0.5175, 0.9626, 0.6148], ["La", 0.3379, 0.2152, 0.7604], ["O", 0.6048, 0.8107, 0.6673], ["O", 0.984, 0.9297, 0.807], ["La", 0.8232, 0.2851, 0.9331], ["O", 0.7884, 0.6313, 0.758], ["La", 0.7491, 0.8541, 0.8338], ["La", 0.6159, 0.0684, 0.8746], ["La", 0.7833, 0.5377, 0.8692], ["O", 0.0069, 0.6756, 0.894], ["O", 0.2173, 0.3695, 0.964], ["Sc", 0.6692, 0.872, 0.7066], ["La", 0.0765, 0.1479, 0.7061], ["O", 0.6901, 0.8373, 0.7853], ["La", 0.343, 0.1682, 0.8769], ["O", 0.6105, 0.0163, 0.7078], ["La", 0.6886, 0.2846, 0.8114], ["O", 0.5384, 0.5904, 0.8274], ["O", 0.8571, 0.5156, 0.819], ["La", 0.9596, 0.2958, 0.7615], ["O", 0.2071, 0.8356, 0.9595], ["O", 0.4029, 0.4144, 0.7323], ["O", 0.1634, 0.0222, 0.7343], ["La", 0.4159, 0.5387, 0.8758], ["O", 0.0453, 0.7036, 0.6649], ["O", 0.6477, 0.2917, 0.9616], ["O", 0.968, 0.0688, 0.8583], ["La", 0.9839, 0.7754, 0.9374], ["La", 0.5319, 0.9269, 0.7877], ["La", 0.5278, 0.4017, 0.9365], ["O", 0.0104, 0.3182, 0.8111], ["O", 0.4977, 0.2181, 0.724], ["La", 0.6569, 0.8264, 0.9186], ["O", 0.8659, 0.9567, 0.7174], ["O", 0.6385, 0.0328, 0.9218], ["O", 0.0492, 0.3341, 0.9133], ["La", 0.0176, 0.3109, 0.867], ["O", 0.8498, 0.7524, 0.856], ["O", 0.9934, 0.4982, 0.9599], ["La", 0.3272, 0.7607, 0.6425], ["O", 0.621, 0.5687, 0.8994], ["Sc", 0.9532, 0.576, 0.6352], ["O", 0.8278, 0.632, 0.6143], ["La", 0.0717, 0.3444, 0.6422], ["O", 0.6277, 0.857, 0.874], ["O", 0.4624, 0.5143, 0.6141], ["O", 0.3428, 0.1777, 0.9595], ["Sc", 0.4493, 0.3802, 0.8207], ["La", 0.0043, 0.5275, 0.6999], ["Sc", 0.6462, 0.1748, 0.7316], ["O", 0.2774, 0.7937, 0.8133], ["O", 0.8784, 0.1605, 0.962], ["La", 0.7243, 0.03, 0.6438], ["O", 0.1671, 0.7949, 0.6136], ["La", 0.4166, 0.0277, 0.936], ["O", 0.3162, 0.3945, 0.7919], ["Sc", 0.001, 0.9197, 0.8772], ["O", 0.2881, 0.316, 0.8486], ["O", 0.4194, 0.6901, 0.9646], ["Sc", 0.9198, 0.6018, 0.7824], ["La", 0.5522, 0.603, 0.773], ["O", 0.7725, 0.6342, 0.9618], ["O", 0.9215, 0.4116, 0.6588], ["O", 0.3696, 0.6773, 0.768], ["La", 0.3288, 0.5658, 0.7163], ["O", 0.0112, 0.9705, 0.9631], ["O", 0.3892, 0.9561, 0.7565], ["La", 0.1268, 0.938, 0.6463], ["O", 0.0519, 0.1536, 0.7649], ["O", 0.0581, 0.5409, 0.7704], ["La", 0.1047, 0.1663, 0.8147], ["O", 0.7072, 0.5464, 0.677], ["O", 0.0612, 0.5099, 0.6108], ["La", 0.214, 0.5527, 0.9392], ["O", 0.8048, 0.3705, 0.726], ["O", 0.3346, 0.3425, 0.9074], ["O", 0.5285, 0.2344, 0.9095], ["O", 0.2102, 0.0914, 0.6795], ["O", 0.0907, 0.3768, 0.7193], ["O", 0.7278, 0.8547, 0.6142], ["La", 0.2208, 0.7545, 0.8709], ["O", 0.161, 0.0201, 0.9069], ["O", 0.2385, 0.5513, 0.6696], ["O", 0.3544, 0.671, 0.9026]]}, "structure_after_r2scan": {"lattice_angstrom": [[9.567, 5.524, 0.0], [-9.567, 5.524, 0.0], [0.0, 0.0, 48.753]], "sites_fractional": [["Ga", 0.0115, 0.5019, 0.5754], ["Ga", 0.1667, 0.8318, 0.5785], ["Ga", 0.0178, 0.0091, 0.5756], ["Ga", 0.1664, 0.3368, 0.5671], ["Ga", 0.3361, 0.67, 0.5691], ["Ga", 0.3134, 0.1537, 0.5763], ["Ga", 0.5012, 0.5044, 0.5792], ["Ga", 0.6822, 0.8371, 0.5784], ["Ga", 0.5033, 0.9979, 0.5786], ["Ga", 0.6678, 0.333, 0.5702], ["Ga", 0.8323, 0.6643, 0.5771], ["Ga", 0.8423, 0.1708, 0.5759], ["N", 0.1713, 0.6719, 0.5607], ["N", 0.3357, 0.9985, 0.5639], ["N", 0.1702, 0.1763, 0.5581], ["N", 0.3364, 0.5025, 0.5616], ["N", 0.5095, 0.8339, 0.5631], ["N", 0.4941, 0.3286, 0.5655], ["N", 0.6676, 0.6646, 0.5629], ["N", 0.8451, 0.0047, 0.5628], ["N", 0.6689, 0.1654, 0.563], ["N", 0.8388, 0.4987, 0.5625], ["N", 0.0007, 0.8321, 0.5633], ["N", 0.0015, 0.3367, 0.5599], ["Ga", 0.166, 0.6681, 0.5214], ["Ga", 0.3335, 0.9987, 0.5236], ["Ga", 0.1663, 0.1657, 0.5197], ["Ga", 0.3355, 0.5009, 0.521], ["Ga", 0.5039, 0.8356, 0.5226], ["Ga", 0.497, 0.3326, 0.5232], ["Ga", 0.6674, 0.6673, 0.5233], ["Ga", 0.8353, 0.0002, 0.5231], ["Ga", 0.6666, 0.1648, 0.5224], ["Ga", 0.8354, 0.5018, 0.5222], ["Ga", 0.0, 0.8328, 0.5233], ["Ga", 0.9982, 0.3334, 0.5208], ["N", 0.0, 0.5, 0.5091], ["N", 0.1667, 0.8333, 0.5091], ["N", 0.0, 0.0, 0.5091], ["N", 0.1667, 0.3333, 0.5091], ["N", 0.3333, 0.6667, 0.5091], ["N", 0.3333, 0.1667, 0.5091], ["N", 0.5, 0.5, 0.5091], ["N", 0.6667, 0.8333, 0.5091], ["N", 0.5, 0.0, 0.5091], ["N", 0.6667, 0.3333, 0.5091], ["N", 0.8333, 0.6667, 0.5091], ["N", 0.8333, 0.1667, 0.5091], ["Ga", 0.0, 0.5, 0.469], ["Ga", 0.1667, 0.8333, 0.469], ["Ga", 0.0, 0.0, 0.469], ["Ga", 0.1667, 0.3333, 0.469], ["Ga", 0.3333, 0.6667, 0.469], ["Ga", 0.3333, 0.1667, 0.469], ["Ga", 0.5, 0.5, 0.469], ["Ga", 0.6667, 0.8333, 0.469], ["Ga", 0.5, 0.0, 0.469], ["Ga", 0.6667, 0.3333, 0.469], ["Ga", 0.8333, 0.6667, 0.469], ["Ga", 0.8333, 0.1667, 0.469], ["N", 0.1667, 0.6667, 0.4558], ["N", 0.3333, 1.0, 0.4558], ["N", 0.1667, 0.1667, 0.4558], ["N", 0.3333, 0.5, 0.4558], ["N", 0.5, 0.8333, 0.4558], ["N", 0.5, 0.3333, 0.4558], ["N", 0.6667, 0.6667, 0.4558], ["N", 0.8333, 1.0, 0.4558], ["N", 0.6667, 0.1667, 0.4558], ["N", 0.8333, 0.5, 0.4558], ["N", 0.0, 0.8333, 0.4558], ["N", 1.0, 0.3333, 0.4558], ["Ga", 0.1667, 0.6667, 0.4157], ["Ga", 0.3333, 1.0, 0.4157], ["Ga", 0.1667, 0.1667, 0.4157], ["Ga", 0.3333, 0.5, 0.4157], ["Ga", 0.5, 0.8333, 0.4157], ["Ga", 0.5, 0.3333, 0.4157], ["Ga", 0.6667, 0.6667, 0.4157], ["Ga", 0.8333, 1.0, 0.4157], ["Ga", 0.6667, 0.1667, 0.4157], ["Ga", 0.8333, 0.5, 0.4157], ["Ga", 0.0, 0.8333, 0.4157], ["Ga", 1.0, 0.3333, 0.4157], ["N", 0.0, 0.5, 0.4026], ["N", 0.1667, 0.8333, 0.4026], ["N", 0.0, 0.0, 0.4026], ["N", 0.1667, 0.3333, 0.4026], ["N", 0.3333, 0.6667, 0.4026], ["N", 0.3333, 0.1667, 0.4026], ["N", 0.5, 0.5, 0.4026], ["N", 0.6667, 0.8333, 0.4026], ["N", 0.5, 0.0, 0.4026], ["N", 0.6667, 0.3333, 0.4026], ["N", 0.8333, 0.6667, 0.4026], ["N", 0.8333, 0.1667, 0.4026], ["Ga", 0.0, 0.5, 0.3624], ["Ga", 0.1667, 0.8333, 0.3624], ["Ga", 0.0, 0.0, 0.3624], ["Ga", 0.1667, 0.3333, 0.3624], ["Ga", 0.3333, 0.6667, 0.3624], ["Ga", 0.3333, 0.1667, 0.3624], ["Ga", 0.5, 0.5, 0.3624], ["Ga", 0.6667, 0.8333, 0.3624], ["Ga", 0.5, 0.0, 0.3624], ["Ga", 0.6667, 0.3333, 0.3624], ["Ga", 0.8333, 0.6667, 0.3624], ["Ga", 0.8333, 0.1667, 0.3624], ["N", 0.1667, 0.6667, 0.3493], ["N", 0.3333, 1.0, 0.3493], ["N", 0.1667, 0.1667, 0.3493], ["N", 0.3333, 0.5, 0.3493], ["N", 0.5, 0.8333, 0.3493], ["N", 0.5, 0.3333, 0.3493], ["N", 0.6667, 0.6667, 0.3493], ["N", 0.8333, 1.0, 0.3493], ["N", 0.6667, 0.1667, 0.3493], ["N", 0.8333, 0.5, 0.3493], ["N", 0.0, 0.8333, 0.3493], ["N", 1.0, 0.3333, 0.3493], ["H", 0.3333, 1.0, 0.3284], ["H", 0.1667, 0.1667, 0.3284], ["H", 0.3333, 0.5, 0.3284], ["H", 0.5, 0.8333, 0.3284], ["H", 0.6667, 0.6667, 0.3284], ["H", 0.6667, 0.1667, 0.3284], ["H", 0.8333, 0.5, 0.3284], ["H", 0.0, 0.8333, 0.3284], ["H", 1.0, 0.3333, 0.3284], ["Ga", 0.9913, 0.4956, 0.9983], ["Ga", 0.1645, 0.8256, 0.9964], ["Ga", 0.0005, 0.9941, 0.0002], ["Ga", 0.1667, 0.3352, 0.9997], ["Ga", 0.3435, 0.669, 0.998], ["Ga", 0.3261, 0.1678, 0.9975], ["Ga", 0.4984, 0.5013, 0.0072], ["Ga", 0.6676, 0.835, 0.0059], ["Ga", 0.5025, 0.0058, 0.0069], ["Ga", 0.663, 0.3326, 0.998], ["Ga", 0.8232, 0.6589, 0.9984], ["Ga", 0.839, 0.1665, 0.998], ["N", 0.1701, 0.6627, 0.0112], ["N", 0.3308, 0.9999, 0.0118], ["N", 0.1636, 0.166, 0.0135], ["N", 0.3332, 0.5021, 0.0146], ["N", 0.5018, 0.8377, 0.0142], ["N", 0.4959, 0.332, 0.0131], ["N", 0.664, 0.6685, 0.0152], ["N", 0.8344, 0.999, 0.0137], ["N", 0.6717, 0.1694, 0.0132], ["N", 0.8265, 0.4965, 0.0132], ["N", 0.998, 0.8233, 0.0125], ["N", 0.9994, 0.3338, 0.0132], ["Ga", 0.1663, 0.6657, 0.0515], ["Ga", 0.3298, 0.9995, 0.0528], ["Ga", 0.1663, 0.1672, 0.0527], ["Ga", 0.331, 0.4998, 0.054], ["Ga", 0.4986, 0.8322, 0.0546], ["Ga", 0.4995, 0.331, 0.0533], ["Ga", 0.6684, 0.6671, 0.055], ["Ga", 0.8357, 0.0023, 0.0536], ["Ga", 0.6702, 0.1695, 0.0533], ["Ga", 0.8331, 0.4997, 0.0525], ["Ga", 1.0, 0.8313, 0.0521], ["Ga", 0.0002, 0.3342, 0.0525], ["N", 0.0, 0.5, 0.0664], ["N", 0.1667, 0.8333, 0.0664], ["N", 0.0, 0.0, 0.0664], ["N", 0.1667, 0.3333, 0.0664], ["N", 0.3333, 0.6667, 0.0664], ["N", 0.3333, 0.1667, 0.0664], ["N", 0.5, 0.5, 0.0664], ["N", 0.6667, 0.8333, 0.0664], ["N", 0.5, 0.0, 0.0664], ["N", 0.6667, 0.3333, 0.0664], ["N", 0.8333, 0.6667, 0.0664], ["N", 0.8333, 0.1667, 0.0664], ["Ga", 0.0, 0.5, 0.1065], ["Ga", 0.1667, 0.8333, 0.1065], ["Ga", 0.0, 0.0, 0.1065], ["Ga", 0.1667, 0.3333, 0.1065], ["Ga", 0.3333, 0.6667, 0.1065], ["Ga", 0.3333, 0.1667, 0.1065], ["Ga", 0.5, 0.5, 0.1065], ["Ga", 0.6667, 0.8333, 0.1065], ["Ga", 0.5, 0.0, 0.1065], ["Ga", 0.6667, 0.3333, 0.1065], ["Ga", 0.8333, 0.6667, 0.1065], ["Ga", 0.8333, 0.1667, 0.1065], ["N", 0.1667, 0.6667, 0.1197], ["N", 0.3333, 1.0, 0.1197], ["N", 0.1667, 0.1667, 0.1197], ["N", 0.3333, 0.5, 0.1197], ["N", 0.5, 0.8333, 0.1197], ["N", 0.5, 0.3333, 0.1197], ["N", 0.6667, 0.6667, 0.1197], ["N", 0.8333, 1.0, 0.1197], ["N", 0.6667, 0.1667, 0.1197], ["N", 0.8333, 0.5, 0.1197], ["N", 0.0, 0.8333, 0.1197], ["N", 1.0, 0.3333, 0.1197], ["Ga", 0.1667, 0.6667, 0.1598], ["Ga", 0.3333, 1.0, 0.1598], ["Ga", 0.1667, 0.1667, 0.1598], ["Ga", 0.3333, 0.5, 0.1598], ["Ga", 0.5, 0.8333, 0.1598], ["Ga", 0.5, 0.3333, 0.1598], ["Ga", 0.6667, 0.6667, 0.1598], ["Ga", 0.8333, 1.0, 0.1598], ["Ga", 0.6667, 0.1667, 0.1598], ["Ga", 0.8333, 0.5, 0.1598], ["Ga", 0.0, 0.8333, 0.1598], ["Ga", 1.0, 0.3333, 0.1598], ["N", 0.0, 0.5, 0.1729], ["N", 0.1667, 0.8333, 0.1729], ["N", 0.0, 0.0, 0.1729], ["N", 0.1667, 0.3333, 0.1729], ["N", 0.3333, 0.6667, 0.1729], ["N", 0.3333, 0.1667, 0.1729], ["N", 0.5, 0.5, 0.1729], ["N", 0.6667, 0.8333, 0.1729], ["N", 0.5, 0.0, 0.1729], ["N", 0.6667, 0.3333, 0.1729], ["N", 0.8333, 0.6667, 0.1729], ["N", 0.8333, 0.1667, 0.1729], ["Ga", 0.0, 0.5, 0.2131], ["Ga", 0.1667, 0.8333, 0.2131], ["Ga", 0.0, 0.0, 0.2131], ["Ga", 0.1667, 0.3333, 0.2131], ["Ga", 0.3333, 0.6667, 0.2131], ["Ga", 0.3333, 0.1667, 0.2131], ["Ga", 0.5, 0.5, 0.2131], ["Ga", 0.6667, 0.8333, 0.2131], ["Ga", 0.5, 0.0, 0.2131], ["Ga", 0.6667, 0.3333, 0.2131], ["Ga", 0.8333, 0.6667, 0.2131], ["Ga", 0.8333, 0.1667, 0.2131], ["N", 0.1667, 0.6667, 0.2262], ["N", 0.3333, 1.0, 0.2262], ["N", 0.1667, 0.1667, 0.2262], ["N", 0.3333, 0.5, 0.2262], ["N", 0.5, 0.8333, 0.2262], ["N", 0.5, 0.3333, 0.2262], ["N", 0.6667, 0.6667, 0.2262], ["N", 0.8333, 1.0, 0.2262], ["N", 0.6667, 0.1667, 0.2262], ["N", 0.8333, 0.5, 0.2262], ["N", 0.0, 0.8333, 0.2262], ["N", 1.0, 0.3333, 0.2262], ["H", 0.3333, 1.0, 0.2471], ["H", 0.1667, 0.1667, 0.2471], ["H", 0.3333, 0.5, 0.2471], ["H", 0.5, 0.8333, 0.2471], ["H", 0.6667, 0.6667, 0.2471], ["H", 0.6667, 0.1667, 0.2471], ["H", 0.8333, 0.5, 0.2471], ["H", 0.0, 0.8333, 0.2471], ["H", 1.0, 0.3333, 0.2471], ["O", 0.5018, 0.3198, 0.8467], ["O", 0.7603, 0.3017, 0.8802], ["La", 0.652, 0.6486, 0.646], ["O", 0.009, 0.7858, 0.7782], ["La", 0.8714, 0.8925, 0.7604], ["O", 0.9409, 0.1408, 0.6636], ["O", 0.3394, 0.9678, 0.8877], ["O", 0.6489, 0.1593, 0.7704], ["O", 0.5189, 0.6814, 0.7251], ["O", 0.1022, 0.926, 0.8535], ["O", 0.5705, 0.0526, 0.8271], ["La", 0.1593, 0.536, 0.808], ["O", 0.1457, 0.7119, 0.7221], ["O", 0.1451, 0.5393, 0.855], ["La", 0.0607, 0.1634, 0.9343], ["Sc", 0.1115, 0.9103, 0.813], ["O", 0.1653, 0.0672, 0.6029], ["Sc", 0.161, 0.7469, 0.7629], ["O", 0.8825, 0.2027, 0.6113], ["La", 0.2645, 0.9718, 0.7111], ["O", 0.4953, 0.3662, 0.7867], ["O", 0.3004, 0.9305, 0.6646], ["La", 0.5738, 0.4653, 0.7218], ["O", 0.2335, 0.1184, 0.808], ["O", 0.8293, 0.884, 0.9135], ["O", 0.5199, 0.9761, 0.6145], ["La", 0.2737, 0.2066, 0.7619], ["O", 0.5816, 0.8183, 0.6656], ["O", 0.9213, 0.9267, 0.8079], ["La", 0.7796, 0.2806, 0.9331], ["O", 0.7234, 0.6245, 0.7593], ["La", 0.6858, 0.8404, 0.8337], ["La", 0.5685, 0.06, 0.8748], ["La", 0.7243, 0.5277, 0.8702], ["O", 0.9508, 0.6637, 0.8946], ["O", 0.1973, 0.3654, 0.9634], ["Sc", 0.6124, 0.866, 0.7071], ["La", 0.0335, 0.1475, 0.7083], ["O", 0.6273, 0.833, 0.7854], ["La", 0.2893, 0.1626, 0.8758], ["O", 0.5354, 0.9937, 0.7117], ["La", 0.6275, 0.2816, 0.8119], ["O", 0.4745, 0.5869, 0.8275], ["O", 0.7932, 0.5127, 0.8214], ["La", 0.9012, 0.2949, 0.7608], ["O", 0.1785, 0.8219, 0.9592], ["O", 0.3291, 0.4002, 0.7326], ["O", 0.0959, 0.0068, 0.7354], ["La", 0.3603, 0.5387, 0.8751], ["O", 0.9906, 0.7249, 0.6645], ["O", 0.6179, 0.2912, 0.9626], ["O", 0.9053, 0.0683, 0.8598], ["La", 0.9515, 0.7824, 0.9362], ["La", 0.4709, 0.9243, 0.7876], ["La", 0.4668, 0.3936, 0.936], ["O", 0.9464, 0.3156, 0.8115], ["O", 0.4382, 0.2094, 0.7266], ["La", 0.5997, 0.8103, 0.9192], ["O", 0.8079, 0.9668, 0.718], ["O", 0.5888, 0.0279, 0.9235], ["O", 0.0048, 0.3373, 0.9138], ["La", 0.9633, 0.3146, 0.8672], ["O", 0.7891, 0.7482, 0.8583], ["O", 0.9628, 0.4881, 0.9616], ["La", 0.3467, 0.7848, 0.6459], ["O", 0.5602, 0.5725, 0.9023], ["Sc", 0.9707, 0.6095, 0.633], ["O", 0.8149, 0.6204, 0.6132], ["La", 0.0636, 0.3668, 0.6467], ["O", 0.565, 0.8426, 0.8738], ["O", 0.4753, 0.5195, 0.6147], ["O", 0.315, 0.1705, 0.9608], ["Sc", 0.384, 0.3725, 0.8209], ["La", 0.9331, 0.5353, 0.7002], ["Sc", 0.589, 0.1696, 0.7322], ["O", 0.209, 0.7865, 0.8134], ["O", 0.8489, 0.1568, 0.9616], ["La", 0.731, 0.0331, 0.6423], ["O", 0.1524, 0.7921, 0.6147], ["La", 0.3741, 0.0233, 0.9347], ["O", 0.2525, 0.3898, 0.7924], ["Sc", 0.9404, 0.9197, 0.8774], ["O", 0.2259, 0.3159, 0.8493], ["O", 0.4096, 0.6849, 0.9632], ["Sc", 0.853, 0.5957, 0.7841], ["La", 0.4881, 0.5992, 0.7743], ["O", 0.758, 0.6389, 0.9638], ["O", 0.9145, 0.4413, 0.6571], ["O", 0.3066, 0.6745, 0.7686], ["La", 0.2663, 0.5644, 0.7185], ["O", 0.9927, 0.9754, 0.9641], ["O", 0.3167, 0.9496, 0.7596], ["La", 0.1182, 0.956, 0.6476], ["O", 0.9952, 0.1533, 0.7648], ["O", 0.9913, 0.5353, 0.7718], ["La", 0.0397, 0.1639, 0.8155], ["O", 0.6803, 0.5451, 0.6822], ["O", 0.0739, 0.5163, 0.6101], ["La", 0.1763, 0.5474, 0.9394], ["O", 0.7438, 0.366, 0.7265], ["O", 0.2793, 0.3356, 0.9074], ["O", 0.4804, 0.237, 0.9092], ["O", 0.1782, 0.0963, 0.6821], ["O", 0.0291, 0.3783, 0.7159], ["O", 0.7369, 0.858, 0.614], ["La", 0.1639, 0.7533, 0.8708], ["O", 0.1087, 0.0118, 0.9072], ["O", 0.2363, 0.5737, 0.6691], ["O", 0.2972, 0.671, 0.9032]]}, "definitions": "The barrier for holes is the channel's valence edge less the insulator's, and that for electrons is the insulator's conduction edge less the channel's. By our own rule, the glass's valence edge passes over one filled level for every 20 anions, which in oxides usually puts it 0.2 to 0.7 eV under the highest, and with nitrogen can put it further. Its conduction edge passes over up to as many empty levels that are spread over fewer than ten atoms.", "run_times": ["r²SCAN and HSE06 on the channel's crystal (4 atoms): 11 s on 16 vCPUs (Intel Xeon).", "melt, quench and vibrations of the glass with PET-MAD, 6 runs (100 atoms): 1,864 to 2,225 s each on 4 vCPUs (AMD EPYC).", "r²SCAN relaxation of the glass in the DFT code, 6 runs (100 atoms): 293 to 573 s each on 16 vCPUs (AMD EPYC, Intel Xeon).", "levels of the glass in the DFT code, once with HSE06 and twice with dielectric-dependent PBE0, 6 runs (100 atoms): 297 to 589 s each on 16 vCPUs (AMD EPYC, Intel Xeon).", "melt and quench of the insulator on the channel with PET-MAD, 10 runs (277 atoms): 613 to 1,543 s each on 16 vCPUs (AMD EPYC, Intel Xeon).", "r²SCAN relaxation of the stack in the DFT code, 10 runs (367 atoms): 450 to 1,700 s each on 16 vCPUs (AMD EPYC, Intel Xeon)."]}